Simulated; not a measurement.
{"formula": "NaLi3BaB6O12", "space_group": "R-3", "property": "refractive index and optical absorption", "method": {"name": "r²SCAN by independent particles, moved to HSE06's gap, without excitons, local fields, phonons or spin–orbit coupling", "program": "dft", "known_error": "In our tests on 54 crystals with direct gaps over 1.2 eV, it missed the refractive index measured below the gap by 3% on average, while Abbe numbers were about a quarter too high, and absorption near the edge was often only half the measured."}, "notes": ["The onsets share the error of HSE06's gap. In our tests on 19 crystals other than halides to which it gave over 6 eV, HSE06 missed the measured gap, mostly an edge of absorption, by 0.65 eV on average, and was usually too narrow.", "The remaining notes are on the crystal's structure and ground state.", "The gap in r²SCAN is typically 20 to 30% too narrow, by our tests."], "structure": {"cell": {"a": 9.433, "c": 18.661}, "sites": [["Na", "6c", 0, 0, 0.1684], ["Li", "18f", 0.0456, 0.2737, 0.0534], ["Ba", "6c", 0, 0, 0.3512], ["B", "18f", 0.0135, 0.6082, 0.4178], ["B", "18f", 0.0229, 0.4949, 0.1617], ["O", "18f", 0.0154, 0.5135, 0.3647], ["O", "18f", 0.0198, 0.7958, 0.5371], ["O", "18f", 0.0368, 0.7976, 0.1193], ["O", "18f", 0.0785, 0.4913, 0.8952]], "relaxed_in": "r²SCAN", "starting_structure": "a calculated one from the Materials Project"}, "values": {"refractive_index_at_long_wavelengths": 1.59, "electronic_permittivity": 2.53, "refractive_index_at_589_nm": 1.6, "birefringence_at_long_wavelengths": 0.007, "birefringence_at_589_nm": 0.007, "abbe_number": 78, "onset_of_direct_absorption_at_1_per_μm_eV": 7.78, "onset_above_band_gap_eV": 0.62, "onset_of_direct_absorption_at_10_per_μm_eV": 8.33, "direct_absorption_at_589_nm_per_μm": 0, "efficiency_of_an_ideal_solar_cell_0.5_μm_thick_by_direct_absorption_percent": 0.0}, "ground_state": {"method": "r²SCAN", "program": "dft", "energy_above_hull_meV_per_atom": 0, "magnetic_order": "none"}, "notes_on_the_results": {"notes": ["Every transition is moved up by 1.19 eV, which makes the least direct gap 7.16 eV, as in HSE06. That is also its band gap.", "The transition across r²SCAN's least direct gap, at Γ, is forbidden or nearly so: its Kane energy 2|p|²/m is under 0.01 eV. The first transition at that point whose mean Kane energy is 1 eV or more lies 0.58 eV higher.", "Direct absorption that is under 1 per μm, but can still matter in a thick piece, begins at the least direct gap of 7.16 eV.", "Some polarisation reaches 1 per μm at 7.76 eV, and at 8.01 eV all of them do, a spread of 0.24 eV. By axis, it is first reached at 7.76 eV across c and 8.01 eV along c.", "Up to 14 eV, the mean ε₂, smoothed, has peaks of 3.0 at 10.9 eV and 2.0 at 12.8 eV."]}, "run_times": {"this_property": ["HSE06 single point with band energies (46 atoms, 16 k-points, bands at 2 k-points): 43 s on 16 vCPUs (AMD EPYC).", "r²SCAN single point with independent-particle optics, 2 runs (46 atoms, 50 k-points): 25 s (1 k-point for the optics, 92 empty bands) and 3.7 min (131 empty bands) on 16 vCPUs (AMD EPYC).", "Together these used 77 vCPU-minutes."]}}